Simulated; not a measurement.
{"title": "The resistivity that dilute W adds to TiSi2", "method": "Plane-wave PAW DFT in our DFT code, at 570 eV with a Fermi–Dirac smearing of 0.1 eV. In a small cell of 96 sites, r²SCAN relaxed each defect from one or more shaken starts with no symmetry, and the lowest end was searched for lower electronic and magnetic states in each functional but LAK, which is run without spin, and only where r²SCAN finds no moment. A moment that gains under 0.01 eV is dropped. That form, and up to two within 0.2 eV of it, were then relaxed with their symmetry held in a large cell of 192 sites at the crystal's own lattice, which chose between them. The resistivity is that of a lone defect in the infinite metal, to all orders in the large cell's self-consistent potential (on 3×3×3 k-points), and is averaged over its equivalent sites and orientations. One at.% is one defect for each 100 of the crystal's atoms. PBEsol, RPBE and LAK take the same structure, scaled to their own volume of the crystal. It's the cold, dilute limit, with no phonons, clusters or Kondo effect, and with no spin–orbit coupling unless that is named.", "our tests": "In our r²SCAN tests on about ten symmetric defects in six good metals, a denser mesh or a smearing of 0.04 eV changed the resistivity by at most 2%, and a cell of half the size by at most 4% (or 5% for one very weak scatterer). On 28 impurities' places, about twice as many fresh starts of the same kinds found nothing lower by more than about 0.01 eV, but other kinds of start often did. The functionals' spread is no bound on the error. Where H, B, C, N, O, F, P, S, Cl or Ar stands for a host atom, it was also searched from farther off that site. That found a lower form or pair at about one site in five, as their records say. Other guests had that search only in a few roomy hosts. About 600 of the searched sites also had a wider search in VASP, which led to a still lower form or pair at about 4% of them, so some of the rest probably have one too.", "lab check": "This method passed its lab check on elemental metals. The main method differed from the measured residual resistivities of 67 solutes and vacancies, in 12 elemental metals, by 30% on average, where our limit for passing is 35%. The 6 vacancies were off by a factor of 1.6 on average (5 too high), and the 12 solutes in cobalt by a factor of 1.6 on average (11 too low). The worst was a magnetic solute, too low by a factor of 4.9 in r²SCAN, but within a quarter in three other functionals. The main method differed from 6 less certain values, among them Ru's only two, by a factor of 2.3 on average. We found no measurement for Rh, Ir or a compound.", "host": {"formula": "TiSi2", "structure": "C54", "space group": "Fddd (70)", "a, b and c in r²SCAN, Å": [4.779, 8.229, 8.523]}, "defects": [{"defect": "W on the Ti site", "the added resistivity in the dilute limit, in µΩ·cm per at.%, as a mean over directions": {"r²SCAN": 5.73, "PBEsol": 5.54, "RPBE": 5.72, "LAK": 5.65}, "the methods' range, as % of their mean": 3, "that resistivity along each axis, in r²SCAN": {"a": 5.55, "b": 5.54, "c": 6.09}, "that resistivity from the small cell, in r²SCAN": {"relaxed": 5.76, "with the host's atoms left on their sites": 5.8, "relaxed, with spin–orbit coupling": 5.78}, "the relaxed defect, in r²SCAN": {"nearest atoms' distances from it, Å (and those of their sites in the perfect crystal)": ["4 Si at 2.56 (2.55)", "4 Si at 2.75 (2.74)", "2 Si at 2.77 (2.78)", "4 Ti at 3.19 (3.19)"], "largest move of a host atom, Å": 0.04, "swelling of the crystal at a fixed number of sites, Å³, from the stress": -3.1, "Bader charge, e": 0.14, "host atoms' median Bader charges, e": {"Ti": 1.25, "Si": -0.62}}, "search": {"starts": 1}}, {"defect": "W on the Si site", "the added resistivity in the dilute limit, in µΩ·cm per at.%, as a mean over directions": {"r²SCAN": 27.1, "PBEsol": 28.1, "RPBE": 27.7, "LAK": 25.5}, "the methods' range, as % of their mean": 10, "that resistivity along each axis, in r²SCAN": {"a": 26.6, "b": 25.7, "c": 29.1}, "that resistivity from the small cell, in r²SCAN": {"relaxed": 27.0, "with the host's atoms left on their sites": 27.5, "relaxed, with spin–orbit coupling": 27.0}, "the relaxed defect, in r²SCAN": {"nearest atoms' distances from it, Å (and those of their sites in the perfect crystal)": ["2 Ti at 2.58 (2.49)", "2 Si at 2.60 (2.59)", "1 Ti at 2.64 (2.55)", "2 Si at 2.67 (2.68)", "1 Si at 2.78 (2.90)", "2 Ti at 2.85 (2.86)", "2 Si at 2.99 (3.05)"], "largest move of a host atom, Å": 0.12, "distance from the site's middle, Å": 0.23, "swelling of the crystal at a fixed number of sites, Å³, from the stress": 5.7, "Bader charge, e": -0.28, "host atoms' median Bader charges, e": {"Ti": 1.25, "Si": -0.63}}, "search": {"starts": 1}, "doubts": ["Some of these results are doubtful; see the notes after them."], "notes_on_the_results": {"doubts": ["In r²SCAN it lies 0.6 eV above two separate defects, W on the Ti site and Ti on the Si site, so it's probably only metastable against parting into those."]}}], "where it sits": {"about": "Each place's energy over the lowest one's, in eV, with any host atom that it replaces returned to the crystal. Vibrations are left out, and this doesn't say how much dissolves. The energies depend on the host's chemical potentials, and are given at the two outer bounds, where one of its own point defects costs nothing. A compound that forms a second phase first can stop an eV or more short of either. A functional is left out if those defects lack it, or if in it they would form by themselves. A place that is lowest at both bounds is lowest at any composition, and otherwise these don't settle it.", "at the bound that is rich in Ti": {"on the Ti site": {"r²SCAN": 0.0, "PBEsol": 0.0, "RPBE": 0.0}, "on the Si site": {"r²SCAN": 0.62, "PBEsol": 0.57, "RPBE": 0.54}}, "at the bound that is rich in Si": {"on the Ti site": {"r²SCAN": 0.0, "PBEsol": 0.0, "RPBE": 0.0}, "on the Si site": {"r²SCAN": 6.11, "PBEsol": 5.86, "RPBE": 5.59}}, "halfway between those": {"on the Ti site": {"r²SCAN": 0.0, "PBEsol": 0.0, "RPBE": 0.0}, "on the Si site": {"r²SCAN": 3.36, "PBEsol": 3.21, "RPBE": 3.06}}}, "series": ["The resistivity of W in place of an atom in conductors for wiring", "The resistivity of foreign atoms on the Ti site of TiSi2", "The resistivity of foreign atoms on the Si site of TiSi2"], "structures, in r²SCAN": {"crystal": {"primitive vectors, Å": [[2.3894, 4.1146, 0.0], [-2.3894, 4.1146, 0.0], [2.3894, 0.0, 4.2614]], "atoms, Å": ["Ti 1.1947 6.172 2.1307", "Ti 0 4.1146 0", "Si 1.1947 0.7206 2.1307", "Si 1.1947 3.394 2.1307", "Si 0 1.3367 0", "Si 0 6.8926 0"], "supercell, in primitive vectors": [[2, 0, 2], [-4, 2, 2], [2, -4, -2]]}, "W on the Ti site": {"place in the crystal, Å": [1.195, 6.172, 2.131], "nearest atoms, from there": ["W 0 0 0", "Si 1.206 -0.755 -2.125", "Si -1.206 0.755 -2.125", "Si 1.206 0.755 2.125", "Si -1.206 -0.755 2.125", "Si 2.397 -1.34 0.009", "Si 2.397 1.34 -0.009", "Si -2.397 -1.34 -0.009", "Si -2.397 1.34 0.009", "Si 0 2.773 0", "Si 0 -2.773 0", "Ti 1.192 2.056 -2.129", "Ti -1.192 -2.056 -2.129", "Ti 1.192 -2.056 2.129", "Ti -1.192 2.056 2.129", "Si -1.192 3.39 -2.136", "Si 1.192 3.39 2.136", "Si -1.192 -3.39 2.136", "Si 1.192 -3.39 -2.136", "Si -3.583 -0.719 -2.133", "Si -3.583 0.719 2.133", "Si 3.583 0.719 -2.133", "Si 3.583 -0.719 2.133", "Si -0.006 -1.337 -4.26", "Si 0.006 1.337 -4.26", "Si 0.006 -1.337 4.26", "Si -0.006 1.337 4.26"]}, "W on the Si site": {"place in the crystal, Å": [1.195, 0.721, 2.131], "nearest atoms, from there": ["W 0 -0.23 0", "Si -1.157 0.654 -2.16", "Si 1.157 0.654 2.16", "Si 0 2.549 0", "Ti -1.232 -0.708 2.221", "Ti 1.232 -0.708 -2.221", "Ti 2.392 1.312 0.011", "Ti -2.392 1.312 -0.011", "Si 2.383 -1.441 -0.042", "Si -2.383 -1.441 0.042", "Ti 0 -2.869 0", "Si -1.151 -2.011 -2.11", "Si 1.151 -2.011 2.11", "Si -1.178 2.029 2.131", "Si 1.178 2.029 -2.131", "Ti -1.189 3.405 -2.133", "Ti 1.189 3.405 2.133", "Ti 3.583 -0.729 2.131", "Si -3.594 0.615 2.148", "Si 3.594 0.615 -2.148", "Ti -3.583 -0.729 -2.131", "Si -1.219 -3.523 2.159", "Si 1.219 -3.523 -2.159", "Ti -0.011 1.348 4.297", "Ti 0.011 1.348 -4.297", "Si 0.004 -1.438 4.295", "Si -0.004 -1.438 -4.295"]}}, "run_times": ["r²SCAN relaxation of the perfect crystal in our DFT code (6 atoms): 26 s on 8 vCPUs (AMD EPYC).", "r²SCAN relaxations from several starts, without symmetry, in our DFT code, 2 runs (96 atoms): 363 to 370 s each on 16 vCPUs (AMD EPYC).", "r²SCAN search for lower electronic states in our DFT code, 2 runs (96 atoms): 241 to 327 s each on 16 vCPUs (AMD EPYC).", "PBEsol stresses of the perfect crystal, for its volume, in our DFT code (6 atoms): 46 s on 8 vCPUs (AMD EPYC).", "PBEsol search for lower electronic states in our DFT code, 2 runs (96 atoms): 148 to 194 s each on 16 vCPUs (AMD EPYC).", "RPBE stresses of the perfect crystal, for its volume, in our DFT code (6 atoms): 32 s on 8 vCPUs (AMD EPYC).", "RPBE search for lower electronic states in our DFT code, 2 runs (96 atoms): 182 to 267 s each on 16 vCPUs (AMD EPYC).", "r²SCAN relaxation in our DFT code, 2 runs (192 atoms): 120 to 233 s each on 16 vCPUs (AMD EPYC).", "r²SCAN residual resistivity in our DFT code, 6 runs (96 to 192 atoms): 85 to 286 s each on 16 vCPUs (AMD EPYC).", "PBEsol residual resistivity in our DFT code, 2 runs (192 atoms): 170 to 224 s each on 16 vCPUs (AMD EPYC).", "RPBE residual resistivity in our DFT code, 2 runs (192 atoms): 172 to 214 s each on 16 vCPUs (AMD EPYC).", "LAK stresses of the perfect crystal, for its volume, in our DFT code (6 atoms): 49 s on 8 vCPUs (AMD EPYC).", "LAK residual resistivity in our DFT code, 2 runs (192 atoms): 199 to 249 s each on 16 vCPUs (AMD EPYC).", "r²SCAN+SOC residual resistivity in our DFT code, in which at least one calculation stopped for want of memory, 2 runs: 208 to 459 s each on 16 vCPUs (AMD EPYC).", "r²SCAN+SOC residual resistivity in our DFT code, 2 runs (96 atoms): 34 to 40 s each on one H200.", "r²SCAN single point on the perfect supercell in our DFT code, 2 runs (96 to 192 atoms): 23 to 41 s each on 16 vCPUs (AMD EPYC).", "PBEsol single point on the perfect supercell in our DFT code (192 atoms): 27 s on 16 vCPUs (AMD EPYC).", "RPBE single point on the perfect supercell in our DFT code (192 atoms): 26 s on 16 vCPUs (AMD EPYC).", "r²SCAN stresses of the perfect crystal, for its volume, in our DFT code (6 atoms): 47 s on 8 vCPUs (AMD EPYC)."]}